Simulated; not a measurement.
{"formula": "Sc6MnZn5", "space_group": "Immm", "property": "plasma frequency and Fermi velocity", "method": {"name": "r²SCAN", "program": "The DFT code and BoltzTraP2 26.3.1", "known_error": "In our tests on 28 metals, its plasma frequencies missed the measured ones by 13% in the median and were mostly too high, most of all in the magnets Fe and FeSn, at 1.7 and 2.6 times the measured."}, "notes": ["BoltzTraP2 interpolated the bands from 8410 irreducible k-points. The sums over the Fermi surface are at 300 K, without spin–orbit coupling. The plasma frequency is Drude's, unscreened. All electrons are taken to have one mean free path λ, which isn't calculated. Correlations that make electrons heavier are left out.", "These are the figures of the magnetic order that is given, and can change much with that order.", "The remaining notes are on the crystal's structure and ground state.", "r²SCAN can give a metal moments that are too large, or that the real one lacks, and can choose the wrong order."], "values": {"plasma_frequency_eV": 3.45, "rms_fermi_velocity_1e5_m_per_s": 3.14, "resistivity_times_mean_free_path_1e-16_ohm_m2": 15.3, "lowest_plasma_frequency_eV": 3.01, "highest_plasma_frequency_eV": 3.77, "resistivity_times_mean_free_path_along_best_axis_1e-16_ohm_m2": 12.9, "resistivity_times_mean_free_path_along_worst_axis_1e-16_ohm_m2": 18.2, "spin_polarisation_of_current_percent": 51}, "structure": {"cell": {"a": 4.71, "b": 6.712, "c": 14.194}, "sites": [["Sc", "4g", 0, 0.2556, 0], ["Sc", "8l", 0, 0.2475, 0.331], ["Mn", "2b", 0, 0.5, 0.5], ["Zn", "2c", 0.5, 0.5, 0], ["Zn", "4i", 0, 0, 0.1595], ["Zn", "4j", 0.5, 0, 0.3342]], "relaxed_in": "r²SCAN", "starting_structure": "a calculated one from the Alexandria database"}, "ground_state": {"method": "r²SCAN", "program": "dft", "energy_above_hull_meV_per_atom": 28, "magnetic_order": "ferromagnetic"}, "notes_on_the_results": {"notes": ["The plasma frequency is 3.77 eV along a, 3.54 along c and 3.01 along b, with a root mean square of 3.45.", "The resistivity times λ is 12.9 × 10⁻¹⁶ Ω m² along a, 15.6 along c and 18.2 along b, with a harmonic mean of 15.3.", "The mean plasma frequency is 3.00 eV for the majority spin and 1.71 eV for the minority spin, which add in squares. In these sums the two spins have 0.29 and 0.57 states per eV and atom, with root-mean-square velocities of 4.68 and 1.91 × 10⁵ m/s. With one relaxation time, the current's spin polarisation is 51%, in favour of the majority spin."]}, "run_times": {"this_property": ["r²SCAN single point with band energies, 24 runs (12 atoms, 576 k-points, spin-polarised): from 33 s (bands at 65 k-points) to 74 s (bands at 841 k-points) on 16 vCPUs (AMD EPYC), summing to 23 min.", "BoltzTraP2, band interpolation and Boltzmann transport, 5 runs (12 atoms, 17 bands): from 5 s (65 irreducible k-points) to 70 s (2,800 irreducible k-points) on 4 vCPUs (AMD EPYC), summing to 1.7 min.", "BoltzTraP2, band interpolation and Boltzmann transport (12 atoms, 17 bands, 8,410 irreducible k-points): 4.2 min on 32 vCPUs (AMD EPYC).", "Together these used 8.5 vCPU-hours."]}}